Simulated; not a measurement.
{"film": "amorphous In–Al oxide (In:Al = 2:1)", "atoms_in_a_cell": {"In": 40, "Al": 20, "O": 90}, "method": "Plane-wave PAW calculations in our DFT code, on periodic amorphous cells of 52 to 72 metal atoms, which a learned potential quenched and r²SCAN relaxed. The other methods are single points there, and the nuclei are at rest. DD-PBE0 has 1/ε∞ of exact exchange, and HISS is a double range-separated hybrid. DD-RSH-CAM has Thomas and Fermi's range here, counting any filled outer d shells, which isn't fitted to ε(q) as the published method's is. In the gaps that share is 0.284 and that range 1.25 Å⁻¹, while for ε∞ DD-PBE0's share is 1.11 over r²SCAN's ε∞ of the cell. The structures are from the one k-point (¼, ¼, ¼), and the levels and masses from a 2×2×2 mesh that includes Γ. Permittivities are by perturbation theory, with the field on a shifted 2×2×2 mesh in r²SCAN, and at that one k-point in DD-PBE0, which lowered a hybrid's ε∞ by 1% in a cell of InGaZnO₄. The middle of the smooth cutoff is at 540 eV, or 510 in the hybrids and 570 in TASK, and the ageing's trials were at 330.", "film's_making": "The film is modelled by 6 cubic and periodic cells of 150 atoms, with no surface and no hydrogen of their own. They're fully oxidised (In at +3, Al at +3), so no cation dopes them, and they have no carriers. A learned potential cooled each from a melt, at 30 K/ps from 1,900 to 700 K, at no pressure. Its cations began mixed at random, and cells so small can't show whether they would separate. r²SCAN relaxed the cells to zero pressure, though a cube keeps a shear stress, mostly of 1 to 2 GPa, and aged them: it put a vacancy (neutral, and +2) or a proton at each O, or a hydride beside each metal atom, relaxed, undid that and relaxed again, and kept forms that were over 0.04 eV lower with no O–O or metal–metal bond. A wider search can still find lower ones. A sputtered or ALD film isn't made so, and its structure may differ.", "definitions": "The gap is from the highest filled level to the lowest empty one. The former is a localised tail state, so it isn't a Tauc gap. An edge's zero is the electrostatic potential within 0.5 Å of the O nuclei, less the free atom's, as a mean. It depends on the PAW datasets, so only changes between films in one method mean anything. Those aren't band offsets, since the zero moves with O's neighbours, as a core level does. The mass is the mean of three at the conduction band's minimum, with no carriers. The ions' part is harmonic and at fixed strain, and one soft mode can raise it greatly, so a film's is its cells' median. A metal atom is bonded to each O within 2.65 Å for In and 2.35 Å for Al. The number of atoms that a state is spread over is the inverse of the sum of their shares' squares. Bragg strength is the mean of the three largest |⟨exp(ik·r)⟩|², and crystal-like atoms are counted by Steinhardt's q₆, each for the more ordered of the cations and the anions. A cell that passed 0.35 or 25% was dropped.", "known_errors": "The following tests are of the same methods in amorphous In–Ga–Zn oxides, and not in this film. In one cell of InGaZnO₄, Γ alone gave gaps within 0.05 eV (1.1%) of this mesh's in r²SCAN, TASK, HSE06, PBE0, DD-RSH-CAM and G₀W₀, and finer meshes raised r²SCAN's ε∞ by 0.4%. G₀W₀'s gap there, at Γ, was 21% wider from HSE06 than from r²SCAN. Before any ageing, eight cells of InGaZnO₄ that were three times as large had mean gaps at Γ 11 ± 4% narrower in r²SCAN and 7 ± 2% in HSE06 than eight of 168 atoms (with standard errors). So the gap isn't converged in size, probably since a larger cell holds a deeper tail state. In r²SCAN those cells were 1.3 ± 0.8% denser, and their mean bonds 0.1 to 0.2% longer. For ten cells drawn at random across the films, r²SCAN in VASP (at 600 eV, with its own PAW datasets) gave gaps at Γ 1.2 to 2.7% narrower than our DFT code's, and pressures of 0.8 to 1.1 GPa, which our DFT code's stiffnesses turn into 0.8 to 1.2% more volume. With harder datasets, at 750 eV and Γ alone, one of them had −0.6 GPa.", "lab_check": "Measured amorphous oxides with Sn, Si or Mg were compared with the nearest of our films, or with a mean of two. Films with W, Al, Hf or any other added cation weren't checked, nor were any masses, edges or permittivities. Four densities, of In–Si and In–Sn oxides, were 7.2% off in r²SCAN (root mean square), and their changes by 60% of the measured ones, which misses our bars of 5 and 50%. In–Si's three were 5 to 9% too high and In–Sn's 4% too low, but they were measured in different ways. With no bar set, ours were 16 and 21% denser than an ALD Sn–Zn oxide and SnO₂ from solution. The peaks of nine In–O, Sn–O and Zn–O bond lengths were 0.8% off (root mean square), within our bar of 2%. Against six measured gaps of oxides with Sn or Mg, HSE06's were 17 to 45% too narrow (31% on average), which misses our bar of 15%, r²SCAN's 63% and TASK's 36%, while DD-RSH-CAM's were on average 18% too wide. HISS's and DD-PBE0's were 12 and 15% off, either way (root mean squares). No method gave the changes from film to film better than guessing none, though the papers' ways of reading a gap differ by about as much as their films do. A measured gap is an extrapolated onset, which leaves out the tail states that set these.", "cell": 3, "structure_in_r²SCAN": {"cube's_side_Å": 12.4319, "positions_Å": ["In 10.676 11.599 9.799", "In 11.732 0.463 6.316", "In 6.425 2.147 9.377", "In 6.514 5.318 0.458", "In 4.365 9.913 9.374", "In 1.573 10.396 11.065", "In 5.164 4.049 3.760", "In 6.767 8.800 7.321", "In 7.304 10.641 4.412", "In 0.432 6.444 1.975", "In 0.243 7.262 6.499", "In 4.893 0.319 2.757", "In 6.969 7.845 10.677", "In 7.080 11.273 10.738", "In 4.631 5.648 9.151", "In 7.751 5.205 9.107", "In 8.218 0.132 7.221", "In 10.303 9.789 6.248", "In 10.865 0.793 0.675", "In 1.432 10.908 5.302", "In 9.469 6.565 5.880", "In 9.594 6.670 0.415", "In 10.261 7.744 8.833", "In 4.624 9.495 0.677", "In 2.482 2.246 4.906", "In 4.874 0.244 6.043", "In 2.966 7.292 11.296", "In 2.400 3.391 10.234", "In 8.090 1.833 4.137", "In 10.281 11.482 3.413", "In 11.494 3.077 3.374", "In 6.210 5.237 6.406", "In 4.325 9.579 5.144", "In 10.220 10.057 0.187", "In 10.195 8.260 3.208", "In 2.572 2.704 1.606", "In 2.178 0.212 7.940", "In 12.177 4.083 12.026", "In 9.721 3.460 6.407", "In 9.121 3.424 0.748", "Al 9.089 1.816 10.292", "Al 7.312 8.781 1.292", "Al 11.839 2.412 8.918", "Al 6.640 7.357 3.998", "Al 2.376 4.917 7.072", "Al 12.237 7.259 11.238", "Al 2.261 7.807 3.869", "Al 7.578 12.010 1.516", "Al 4.454 2.864 7.379", "Al 0.752 9.856 8.292", "Al 11.863 5.170 8.566", "Al 2.593 11.769 0.945", "Al 3.975 0.525 10.647", "Al 3.298 7.838 7.710", "Al 4.308 6.847 2.284", "Al 8.614 4.805 3.472", "Al 0.598 9.927 2.166", "Al 0.851 0.510 3.184", "Al 1.880 5.037 4.031", "Al 5.965 1.834 0.193", "O 8.285 5.024 7.005", "O 0.359 1.408 7.898", "O 1.496 6.598 4.963", "O 6.541 9.506 12.196", "O 3.326 11.364 6.337", "O 8.222 3.238 9.726", "O 5.116 5.271 1.958", "O 6.522 9.434 9.392", "O 3.168 3.842 8.260", "O 3.226 5.295 10.664", "O 0.912 5.547 7.736", "O 11.594 8.962 7.743", "O 9.267 1.686 12.008", "O 11.480 11.131 5.133", "O 1.022 8.328 2.673", "O 7.955 0.581 9.502", "O 6.985 3.266 0.242", "O 6.963 11.027 6.657", "O 11.567 0.541 2.672", "O 3.903 7.715 9.402", "O 3.584 9.501 11.330", "O 2.403 10.706 9.063", "O 0.348 4.773 3.151", "O 1.422 10.465 0.720", "O 3.244 1.639 6.767", "O 2.175 0.661 1.944", "O 8.671 12.311 4.591", "O 0.653 11.263 7.205", "O 5.143 1.859 11.022", "O 1.934 4.125 5.586", "O 2.276 9.077 5.122", "O 6.959 0.838 2.599", "O 1.718 3.212 12.244", "O 7.537 7.164 0.127", "O 10.828 8.148 11.793", "O 4.566 9.009 7.225", "O 11.371 2.810 1.048", "O 10.953 2.130 5.299", "O 1.128 0.571 5.020", "O 10.892 6.250 7.401", "O 5.138 11.778 9.995", "O 3.142 3.770 3.342", "O 2.604 6.254 2.787", "O 1.645 8.411 7.702", "O 3.582 6.208 7.177", "O 9.923 4.765 4.741", "O 7.061 10.444 2.187", "O 8.685 6.947 9.841", "O 4.075 11.163 1.665", "O 1.187 11.141 3.242", "O 5.306 11.329 4.386", "O 10.820 6.663 2.119", "O 4.075 7.489 0.638", "O 7.215 3.796 4.096", "O 12.351 10.413 9.765", "O 9.213 9.741 4.322", "O 11.410 11.685 11.880", "O 9.391 3.007 2.885", "O 0.238 3.660 9.915", "O 8.367 5.194 1.730", "O 8.215 1.996 6.342", "O 10.108 11.698 7.612", "O 2.896 1.399 9.578", "O 4.594 1.883 1.310", "O 8.871 8.381 7.127", "O 1.188 8.265 11.000", "O 5.612 6.074 4.589", "O 5.763 3.954 8.442", "O 3.962 8.232 3.435", "O 6.349 6.670 7.964", "O 10.162 4.827 11.964", "O 10.936 3.684 8.098", "O 6.226 5.808 10.668", "O 9.054 8.721 1.409", "O 8.297 6.680 4.074", "O 10.673 1.348 9.693", "O 6.746 0.158 0.049", "O 9.071 10.570 10.791", "O 1.020 2.319 3.246", "O 4.476 1.543 4.346", "O 11.278 9.929 2.156", "O 11.655 6.393 9.840", "O 11.042 7.914 5.166", "O 2.832 12.205 11.723", "O 6.439 8.738 5.120", "O 0.467 6.048 12.374", "O 6.248 7.817 2.348", "O 5.621 1.439 7.608", "O 9.325 11.844 1.447", "O 4.845 3.781 5.912"], "greatest_shear_stress_from_being_held_cubic_GPa": 1.1}, "network_in_r²SCAN": {"percent_of_atoms_by_their_number_of_bonds": {"In": {"4": 5, "5": 42, "6": 50, "7": 2}, "Al": {"4": 55, "5": 45}, "O": {"3": 58, "4": 41, "5": 1}}, "bonds'_quartiles_Å": {"In–O": [2.111, 2.161, 2.22], "Al–O": [1.757, 1.788, 1.834]}, "percent_of_linked_polyhedra_that_share": {"a corner": 71, "an edge": 28, "a face": 1}, "radius_of_a_cell's_widest_void_to_the_nuclei_Å": 2.6, "Bragg_strength": 0.23, "percent_of_crystal-like_atoms": 8, "mean_Bader_charges_e": {"In": 1.95, "Al": 2.58, "O": -1.44}}, "edge_states_in_HSE06": {"highest_filled": {"atoms_that_it_is_spread_over": 9, "percent_on": {"In": 5, "Al": 2, "O": 94}}, "lowest_empty": {"atoms_that_it_is_spread_over": 114, "percent_on": {"In": 40, "Al": 5, "O": 54}}}, "warnings_on_these_values": ["permittivities: soft_polar_mode", "DD-PBE0's ε∞: coarse_field_mesh"], "values": {"gap, in eV": {"r²SCAN": 1.65, "TASK": 2.63, "HSE06": 2.64, "HISS": 3.54, "DD-PBE0": 3.66, "DD-RSH-CAM": 4.35}, "valence edge against a reference at the O atoms, in eV": {"r²SCAN": -10.59, "TASK": -11.15, "HSE06": -11.31, "HISS": -12.34, "DD-PBE0": -11.96, "DD-RSH-CAM": -12.7}, "conduction edge against a reference at the O atoms, in eV": {"r²SCAN": -8.93, "TASK": -8.52, "HSE06": -8.67, "HISS": -8.8, "DD-PBE0": -8.3, "DD-RSH-CAM": -8.35}, "electron's effective mass, in m₀": {"r²SCAN": 0.279, "TASK": 0.343, "HSE06": 0.295}, "optical permittivity ε∞": {"r²SCAN": 3.84, "DD-PBE0": 3.49}, "ions' part of the static permittivity": {"r²SCAN": 9.5}, "density, in g/cm³": {"r²SCAN": 5.68}, "mean In–O bond, in Å": {"r²SCAN": 2.182}, "mean Al–O bond, in Å": {"r²SCAN": 1.813}, "mean number of bonds of In": {"r²SCAN": 5.5}, "mean number of bonds of Al": {"r²SCAN": 4.45}, "mean number of bonds of O": {"r²SCAN": 3.43}}, "ageing_in_r²SCAN": {"trials": 633, "distinct_lower_forms_found,_summed_over_their_rounds": 10, "lower_forms_taken": 2, "each_cell's_fall_in_energy_eV": [0.8], "like_trials_afterwards_at_random_sites": 24, "falls_of_over_0.04_eV_in_those": []}, "note_on_the_runs": "A run of the ageing, or of its test, holds up to about 50 relaxations, of which only the longest gives the steps and atoms below. A figure in a warning there is one run's.", "run_times": ["anneals by molecular dynamics, and relaxations with a learned potential, and not DFT, 3 runs (150 atoms): 98 to 925 s each on one shared H100.", "r²SCAN relaxation of the atoms and the volume, in our DFT code, 3 runs (150 atoms): 28 to 45 s each on 16 vCPUs (AMD EPYC).", "rough r²SCAN relaxations that age the cell, in our DFT code, 211 runs (149 to 151 atoms): 156 to 1,775 s each on 8 vCPUs (AMD EPYC, Intel Xeon).", "r²SCAN relaxations of the ageing's lower forms, in our DFT code, 2 runs (150 atoms): 56 to 249 s each on 16 vCPUs (AMD EPYC).", "permittivities by perturbation theory, in r²SCAN and then DD-PBE0, in our DFT code (150 atoms): 59 s on one H100.", "single points in r²SCAN, TASK, HSE06, HISS, DD-PBE0, DD-RSH-CAM, with the search for lower states, in our DFT code (150 atoms): 2,157 s on 32 vCPUs (Intel Xeon).", "effective masses by perturbation theory, in r²SCAN, TASK and HSE06, in our DFT code (150 atoms): 21 s on one H100.", "r²SCAN relaxations that test the cell's ageing, in our DFT code (150 atoms): 951 s on 16 vCPUs (AMD EPYC)."]}